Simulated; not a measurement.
{"formula": "Cu12AuGa3", "space_group": "P4/mmm", "property": "optical response and colour of a metal", "method": {"name": "r²SCAN", "program": "dft", "known_error": "In our tests on 21 metals, its reflectance near 633 nm missed the measured one by 4 percentage points in the median, but by 19 to 28 in copper, TiN and AuAl₂, and in an earlier test by 38 in VN."}, "notes": ["The spectrum is that of independent particles, without local fields or spin–orbit coupling. The free electrons' damping isn't calculated, but taken as 0.1 eV. The transitions between bands are smeared by 0.1 eV, and their lifetimes, which would smooth peaks and dips, are left out.", "A reflectance is a flat surface's at normal incidence, and the colour is that of its mirror reflection in daylight. They and ε are means over polarisations. The film is free-standing and has that mean ε, and the sunlight is AM1.5G. The sphere is far smaller than the wavelength, and a value for a range is a mean over photon energy.", "r²SCAN puts the filled d bands of Cu too high, so any transitions from them begin too low, in a true metal by some tenths of an eV.", "The lowest plasmon is taken as the first energy at which ε₁ rises through zero with an ε₂ under 2, or under 5 if that zero is sharp. The strongest peak of energy loss can lie far higher. Over 8 eV ε₁ often grazes zero, so the plasmon can be many eV wide, and another zero could have counted. Its energy hasn't been tested against measurement."], "values": {"unscreened_plasma_energy_of_free_electrons_eV": 7.53, "least_unscreened_plasma_energy_over_polarisations_eV": 7.0, "polarisation_of_plasmon_and_onset": "across c", "lowest_plasmon_eV": 12.39, "interband_onset_eV": null, "reflectance_percent": {"450 nm": 58, "550 nm": 69, "633 nm": 80, "650 nm": 82}, "permittivity_at_633_nm": {"ε1": -14, "ε2": 7.5}, "interband_ε2": {"0.5 eV": 100, "0.75 eV": 41, "1 eV": 25, "1.25 eV": 14, "1.5 eV": 8.6, "2 eV": 7.1, "3 eV": 7.2, "5 eV": 6.5}, "plasmonic_quality_−ε1/ε2_at_633_nm": 1.9, "colour_CIELAB": {"L*": 87, "a*": 1, "b*": 10, "C*": 10}, "sunlight_absorbed_by_an_opaque_piece_percent": 20, "daylight_through_a_10_nm_film_percent": 37, "width_of_hyperbolic_range_eV": 0.0, "absorption_of_a_small_sphere_in_water_um2_per_um3": {"400 to 700 nm": 25, "700 to 1350 nm": 1.5}, "mean_interband_ε2_from_800_to_2500_nm": 32}, "structure": {"cell": {"a": 3.69, "c": 14.541}, "sites": [["Cu", "1a", 0, 0, 0], ["Cu", "1b", 0, 0, 0.5], ["Cu", "2g", 0, 0, 0.2553], ["Cu", "4i", 0, 0.5, 0.1316], ["Cu", "4i", 0, 0.5, 0.3772], ["Au", "1c", 0.5, 0.5, 0], ["Ga", "1d", 0.5, 0.5, 0.5], ["Ga", "2h", 0.5, 0.5, 0.2526]], "relaxed_in": "r²SCAN", "starting_structure": "a calculated one from the Alexandria database"}, "ground_state": {"method": "r²SCAN", "program": "dft", "energy_above_hull_meV_per_atom": 10, "magnetic_order": "none"}, "notes_on_the_results": {"notes": ["The free electrons' plasma energy is 7.53 eV (7.8 across c and 7.0 along c). The plasmon is given for light polarised across c, where the crystal conducts best. With the transitions between bands, the lowest plasmon lies at 12.39 eV, where that polarisation's ε₁ rises through zero and ε₂, with the free electrons' part, is 1.7.", "Up to 8 eV, the mean ε₂ of the transitions between bands has a local peak of 8.6 at 2.2 eV. For light polarised across c, the ε₂ of the transitions between bands is already over 1 at 0.3 eV, the lowest energy that is looked at, so no onset is given. A clear window, in which it stays under 1 just above the plasmon, is looked for only where the plasmon lies under 5 eV.", "The absorption of a small sphere of it in water has no strong, clear peak between 0.5 and 5 eV, but rises to 76 μm² per μm³ by 5 eV. The sphere's plasmon needs ε₁ near −3.5 and a small ε₂."]}, "run_times": {"this_property": ["r²SCAN single point with independent-particle optics (16 atoms, 288 k-points, 212 bands, k·p interpolation between the k-points): 2.4 min on 4 vCPUs (AMD EPYC)."]}}